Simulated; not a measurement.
{"formula": "Ni2VSe4", "space_group": "C2/m", "property": "orbital make-up of the electronic states", "method": {"name": "r²SCAN, with Löwdin's projections of the states", "program": "our DFT code", "known_error": "In our tests on 61 crystals, our DFT code and VASP agreed within 0.05 eV on a centre and 1 point on a share nine times in ten, but another choice of orbitals often changes a share by 10 to 60% of itself, and typically moves a centre by 0.1 eV, or by 0.3 for an early metal's d and 0.7 for a metal's p."}, "notes": ["Our DFT code projects the states on free atoms' orbitals, made orthogonal by Löwdin's method, and our own script averages over energy, so counts and shares are approximate.", "A shell's centre is the mean energy of the middle 80% of its filled states, over all its element's atoms, and its marks are the means around their 10% and 90% points. Its count includes its share of the bonds, so a formally empty shell has one too.", "Energies are from the Fermi level, and states are counted down to −12 eV, or −17 for V 3d and Se 4p. A shell may have gaps between its marks, so its centre is a mean and needn't be a level. Weight in a distant band can pull a mark far out, and the centre too.", "Densities of states are of both spins, and are converged to about 5%, except beside narrow peaks and in dips. Those at the Fermi level are averaged over about 0.1 eV, so beside a steep edge they take in its tail.", "The rest of the states lies in shells that aren't named, such as most elements' outer s, or in no orbital, as between the atoms. Most metals' empty p shells aren't projected on, so their neighbours' counts and shares take in part of that weight.", "These states are calculated without spin–orbit coupling, which would split Se 4p.", "The remaining notes are on the crystal's structure and ground state.", "Without a U, r²SCAN can turn an insulating sulfide or selenide with moments into a metal, as r²SCAN did GaV₄S₈ in our tests, though most such metals had no gap in HSE06 either.", "r²SCAN can give a metal moments that are too large, or that the real one lacks, and can choose the wrong order."], "structure": {"cell": {"a": 12.76, "b": 3.533, "c": 6.365, "beta": 118.8}, "sites": [["Ni", "4i", 0.2582, 0, 0.2825], ["V", "2a", 0, 0, 0], ["Se", "4i", 0.124, 0, 0.4532], ["Se", "4i", 0.3661, 0, 0.0316]], "relaxed_in": "r²SCAN", "starting_structure": "a calculated one from the Alexandria database"}, "values": {"filled_shells": {"Ni 3d": {"electrons_per_atom": 8.6, "centre_eV": -2.57, "lower_mark_eV": -4.5, "upper_mark_eV": -1.2}, "V 3d": {"electrons_per_atom": 3.8, "centre_eV": -2.24, "lower_mark_eV": -5.6, "upper_mark_eV": -0.7}, "Se 4p": {"electrons_per_atom": 4.6, "centre_eV": -3.74, "lower_mark_eV": -6.0, "upper_mark_eV": -1.0}}, "states_at_the_fermi_level_per_eV_per_atom": 0.35, "mean_states_per_eV_per_atom_in_ranges_from_the_fermi_level": {"−1.5 to 0 eV": 0.66, "−0.3 to 0 eV": 0.36, "0 to 0.3 eV": 0.51, "0 to 1.5 eV": 0.61}, "shares_at_the_fermi_level_percent": {"Se 4p": 56, "Ni 3d": 27, "V 3d": 14, "the rest": 3}, "states_at_the_fermi_level_per_eV_per_atom_of_its_element": {"Ni 3d": 0.33, "V 3d": 0.33, "Se 4p": 0.34}}, "ground_state": {"method": "r²SCAN", "program": "our DFT code", "energy_above_hull_meV_per_atom": 41, "magnetic_order": "antiferromagnetic"}, "notes_on_the_results": {"notes": ["Within 1.5 eV of the Fermi level the density of states, per eV and atom and averaged over about 0.1 eV, is highest (1.01) at the lower end of that range. Within 1.5 eV of the Fermi level it is lowest (0.35) at the Fermi level."]}, "run_times": {"this_property": ["Our DFT code, r²SCAN single point with density of states (14 atoms, 11×11×11 k-mesh, 19×19×19 k-mesh for the density of states, spin-polarised): 7.0 min on 16 vCPUs (AMD EPYC)."]}}